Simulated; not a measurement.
{"title": "Ag dissolved in Mo₂C", "series": ["Ag in conducting carbides, between the sites", "Ag in conducting carbides, on a metal's site", "Ag in conducting carbides, on a non-metal's site", "Guests in Mo₂C, between the sites", "Guests in Mo₂C, on the C site", "Guests in Mo₂C, on the Mo site"], "method": "Plane-wave PAW DFT in our DFT code, in a neutral periodic cell of the ideal crystal, of fixed size, at 0 K, with no zero-point energy or spin–orbit coupling. The learned potential PET-OMat-S 1.0 proposed starting structures, and gives none of the values. r²SCAN relaxed them with quicker settings: a 2×2×2 k-mesh, a smearing of 0.2 eV, coarser grids, larger cores for a host's late metals, and plane waves that fade out around 390 eV. r²SCAN's energies are single points at those structures, on a 6×6×5 mesh (interpolated from a coarser one) with that cutoff at 450 eV and a search for lower electronic and magnetic states, and are extrapolated from a smearing of 0.1 eV to none. PBEsol, RPBE and optB86b-vdW gave single points on the coarse mesh, with spin only where r²SCAN has moments and with those structures stretched to each one's own lattice, and take r²SCAN's correction for the mesh.", "definitions": "A solution energy is that of putting one guest atom in the crystal, and is positive where that costs energy. The guest comes from face-centred cubic Ag. A removed host atom goes to a reservoir at either of two limits. Each is where the host meets that pure element (body-centred cubic Mo; diamond) or, if that comes first, where the other element's vacancies cost nothing. Each method has its own limits, which are named as in r²SCAN. These are outer bounds, which ignore antisites, the host's other compounds and any that the guest would form. A relaxation volume is by how much the defect would swell the crystal at a fixed shape (which the bulk modulus also assumes), from the cell's pressure. The strain energy is roughly what that swelling would take off the solution energy, and hasn't been taken off. A route's highest saddle includes the making of any vacancy, and so is its activation energy in equilibrium, along its easiest direction. Routes and sites that aren't listed aren't compared, and may be lower.", "known_errors": "These solution energies haven't been checked against measurements. Interstitials' barriers in compounds haven't been checked against measurements. In compounds, activation energies were on average 51% off the measured ones, and 9 of 10 were too high. That misses our mark for the values. In tests, a final mesh 1.6 times as dense moved 9 solution energies by 0.03 eV on average (0.9% of their size, and 0.06 eV at most). Cells of twice the size moved 15 solution energies by 0.05 eV on average (1.4% of their size, and 0.19 eV at most). VASP in our DFT code's place moved 9 solution energies by 0.01 eV on average (0.3% of their size, and 0.03 eV at most).", "host": {"name": "Mo₂C", "structure": "anti-α-PbO₂ type", "space_group": "Pbcn (60)", "r²SCAN lattice constants, Å": [4.725, 6.052, 5.209], "r²SCAN bulk modulus, GPa": 308, "supercell": "144 sites, at least 12.05 Å from their images", "formation energy, eV per atom": {"r²SCAN": -0.17, "PBEsol": -0.2, "RPBE": -0.18, "optB86b-vdW": -0.19}, "r²SCAN mean Bader charges, e": {"Mo": 0.8, "C": -1.61}, "r²SCAN chemical potentials, in eV from the pure elements'": {"Mo-rich": {"Mo": 0.0, "C": -0.51}, "C-rich": {"Mo": -0.25, "C": 0.0}}}, "sites": {"on the Mo site": {"solution energy, eV": {"against pure Mo": {"r²SCAN": 2.8, "PBEsol": 2.87, "RPBE": 2.84, "optB86b-vdW": 2.82}, "Mo-rich": {"r²SCAN": 2.8, "PBEsol": 2.87, "RPBE": 2.84, "optB86b-vdW": 2.82}, "C-rich": {"r²SCAN": 2.55, "PBEsol": 2.57, "RPBE": 2.57, "optB86b-vdW": 2.54}}, "agreement": "r²SCAN, PBEsol, RPBE and optB86b-vdW put its value against pure Mo from 2.80 to 2.87 eV, a spread of 3% of r²SCAN's value.", "in r²SCAN": {"guest's nearest atoms' distances, Å": {"C": [2.21, 2.25, 2.26], "Mo": [2.84, 2.84]}, "guest's Bader charge, e": 0.05, "guest's Bader volume, Å³": 15.1, "guest's moment, μB": 0.0, "relaxation volume, Å³": 2.7, "those distances in the perfect crystal, Å": {"C": [2.1, 2.1, 2.13]}, "guest's distance from the site, Å": 0.19, "largest move of a host atom, Å": 0.16, "strain energy of the fixed cell, eV": 0.0, "atoms around the guest (x y z from it, Å)": "C 1.05 -1.69 -0.97; C -1.42 -0.10 1.74; C -1.44 1.45 -0.97; Mo 2.26 1.49 0.84; Mo 2.16 -0.11 -1.85; Mo 2.24 -1.68 0.74; Mo -0.19 1.37 2.58; Mo -0.24 2.96 -0.05; Mo -0.20 1.42 -2.64; Mo -2.57 1.41 0.80; Mo -0.26 -1.65 2.60; Mo -0.18 -3.11 -0.06; Mo -2.54 -1.61 0.83; Mo -0.18 -1.65 -2.66; Mo -2.64 0.01 -1.84"}}, "on the C site": {"solution energy, eV": {"against pure C": {"r²SCAN": 7.4, "PBEsol": 7.45, "RPBE": 7.31, "optB86b-vdW": 7.27}, "Mo-rich": {"r²SCAN": 6.89, "PBEsol": 6.84, "RPBE": 6.77, "optB86b-vdW": 6.71}, "C-rich": {"r²SCAN": 7.4, "PBEsol": 7.45, "RPBE": 7.31, "optB86b-vdW": 7.27}}, "agreement": "r²SCAN, PBEsol, RPBE and optB86b-vdW put its value against pure C from 7.27 to 7.45 eV, a spread of 2% of r²SCAN's value.", "in r²SCAN": {"guest's nearest atoms' distances, Å": {"Mo": [2.39, 2.39, 2.49, 2.49, 2.72, 2.72, 3.05, 3.06], "C": [2.8, 2.81]}, "guest's Bader charge, e": -0.72, "guest's Bader volume, Å³": 16.4, "guest's moment, μB": 0.0, "relaxation volume, Å³": 16.4, "those distances in the perfect crystal, Å": {"Mo": [2.1, 2.1, 2.1, 2.1, 2.13, 2.13]}, "guest's distance from the site, Å": 0.69, "largest move of a host atom, Å": 0.72, "strain energy of the fixed cell, eV": 0.15, "atoms around the guest (x y z from it, Å)": "Mo 1.67 0.97 -1.40; Mo -1.67 0.97 1.40; Mo 1.28 -0.75 2.00; Mo -1.30 -0.75 -1.99; Mo 1.13 -2.29 -0.93; Mo -1.14 -2.29 0.94; C -0.01 0.80 -2.68; C 0.00 0.80 2.69; Mo -1.17 2.27 -1.68; Mo 1.16 2.27 1.69; C 2.41 2.35 -0.01; C -2.42 2.35 0.02"}}, "added, as an interstitial": {"solution energy, eV": {"r²SCAN": 6.92, "PBEsol": 6.85, "RPBE": 6.9, "optB86b-vdW": 6.7}, "agreement": "r²SCAN, PBEsol, RPBE and optB86b-vdW put it from 6.70 to 6.92 eV, a spread of 3% of r²SCAN's value.", "in r²SCAN": {"form": "The guest lies off the sites, 2.06 Å from the nearest.", "guest's nearest atoms' distances, Å": {"C": [2.37, 2.37, 2.89, 2.97, 2.99], "Mo": [2.45, 2.46, 2.49, 2.49, 2.49, 2.5]}, "guest's Bader charge, e": -0.33, "guest's Bader volume, Å³": 14.0, "guest's moment, μB": 0.0, "relaxation volume, Å³": 18.8, "atoms around the guest (x y z from it, Å)": "C -2.36 0.11 -0.03; C 2.37 0.11 -0.01; Mo 1.43 0.01 1.99; Mo -1.41 0.02 -2.02; Mo -1.46 -1.72 1.05; Mo -1.38 1.87 0.89; Mo 1.46 -1.71 -1.08; Mo 1.38 1.86 -0.93; C 0.00 -2.89 -0.02; C -0.02 -1.43 2.60; C 0.03 -1.42 -2.63; C 0.00 3.18 -0.02", "strain energy of the fixed cell, eV": 0.19}}}, "compared": {"Mo-rich": {"lowest of these sites": {"r²SCAN": "Mo site", "PBEsol": "Mo site", "RPBE": "Mo site", "optB86b-vdW": "Mo site"}, "each route's highest saddle over the guest on its lowest site, eV": {"as an interstitial": {"r²SCAN": 4.85, "PBEsol": 4.75, "RPBE": 4.75, "optB86b-vdW": 4.59}, "by Mo vacancies": {"r²SCAN": 5.05, "PBEsol": 5.52, "RPBE": 4.96, "optB86b-vdW": 5.25}}, "lowest of these routes": {"r²SCAN": "as an interstitial", "PBEsol": "as an interstitial", "RPBE": "as an interstitial", "optB86b-vdW": "as an interstitial"}}, "C-rich": {"lowest of these sites": {"r²SCAN": "Mo site", "PBEsol": "Mo site", "RPBE": "Mo site", "optB86b-vdW": "Mo site"}, "each route's highest saddle over the guest on its lowest site, eV": {"as an interstitial": {"r²SCAN": 5.1, "PBEsol": 5.06, "RPBE": 5.03, "optB86b-vdW": 4.87}, "by Mo vacancies": {"r²SCAN": 4.79, "PBEsol": 5.22, "RPBE": 4.68, "optB86b-vdW": 4.97}}, "lowest of these routes": {"r²SCAN": "by Mo vacancies", "PBEsol": "as an interstitial", "RPBE": "by Mo vacancies", "optB86b-vdW": "as an interstitial"}}}, "run_times": ["r²SCAN relaxation of the perfect supercell, in our DFT code (144 atoms): 133 s on 16 vCPUs (AMD EPYC).", "r²SCAN single points at the full cutoff, on the fine mesh with a search for lower electronic states, and on the coarse mesh, in our DFT code, 7 runs (144 to 145 atoms): 482 to 1,799 s each on 32 vCPUs (AMD EPYC, Intel Xeon).", "single points in PBEsol, RPBE, optB86b-vdW, in our DFT code, 4 runs (144 to 145 atoms): 395 to 1,299 s each on 8 vCPUs (AMD EPYC, Intel Xeon).", "relaxations of a reference crystal or molecule in each functional, in our DFT code, 8 runs (1 to 12 atoms): 5 to 66 s each on 8 vCPUs (AMD EPYC, Intel Xeon).", "a search for single sites' forms with the learned potential PET-OMat-S 1.0, which only proposes structures, 2 runs (144 atoms): 47 to 56 s each on 4 vCPUs (AMD EPYC).", "r²SCAN relaxations of one site, in our DFT code, 2 runs (144 atoms): 109 to 1,172 s each on 8 vCPUs (AMD EPYC, Intel Xeon).", "a search for forms and paths with the learned potential PET-OMat-S 1.0, which only proposes structures (145 atoms): 1,166 s on 8 vCPUs (Intel Xeon).", "a stretch of the search for the lowest path, which is many r²SCAN relaxations and elastic bands, in our DFT code, 6 runs (145 atoms): 812 to 4,893 s each on 16 vCPUs (AMD EPYC, Intel Xeon).", "single points in HSE06, in our DFT code (145 atoms): 73 s on one H100."]}